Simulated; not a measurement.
{"formula": "VPdPt14", "space_group": "P4/mmm", "property": "a calculation that gave no result", "of": {"calculation": "a calculation of field gradients", "settings": {"element": "Pt", "spin_orbit": false}}, "method": {"name": "a calculation of field gradients, for the crystal as relaxed in r²SCAN", "program": "dft"}, "notes": ["The remaining notes are on the crystal's structure and ground state.", "r²SCAN can give a metal moments that are too large, or that the real one lacks, and can choose the wrong order."], "structure": {"cell": {"a": 5.549, "c": 7.857}, "sites": [["V", "1a", 0, 0, 0], ["Pd", "1c", 0.5, 0.5, 0], ["Pt", "1b", 0, 0, 0.5], ["Pt", "1d", 0.5, 0.5, 0.5], ["Pt", "2e", 0, 0.5, 0.5], ["Pt", "2f", 0, 0.5, 0], ["Pt", "8r", 0.2468, 0.2468, 0.244]], "relaxed_in": "r²SCAN", "starting_structure": "a calculated one from the Alexandria database"}, "ground_state": {"method": "r²SCAN", "program": "dft", "energy_above_hull_meV_per_atom": 18, "magnetic_order": "ferrimagnetic", "kind_of_order_is_decided_in_this_method": false}, "notes_on_the_results": {"notes": ["The electrons settled in another state when they were calculated again."]}, "run_times": {"this_calculation": ["r²SCAN single point with electric field gradients, 3 runs (16 atoms, 768 k-points, spin-polarised, 800 eV cutoff): 6.7 to 7.5 min each on 16 vCPUs (Intel Xeon), summing to 21 min."]}}